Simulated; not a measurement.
{"formula": "La3NiPt2ZnSn2", "space_group": "Amm2", "property": "orbital make-up of the electronic states", "method": {"name": "r²SCAN, with Löwdin's projections of the states", "program": "our DFT code", "known_error": "In our tests on 61 crystals, our DFT code and VASP agreed within 0.05 eV on a centre and 1 point on a share nine times in ten, but another choice of orbitals often changes a share by 10 to 60% of itself, and typically moves a centre by 0.1 eV, or by 0.3 for an early metal's d and 0.7 for a metal's p."}, "notes": ["Our DFT code projects the states on free atoms' orbitals, made orthogonal by Löwdin's method, and our own script averages over energy, so counts and shares are approximate.", "A shell's centre is the mean energy of the middle 80% of its filled states, over all its element's atoms, and its marks are the means around their 10% and 90% points. Its count includes its share of the bonds, so a formally empty shell has one too.", "In our tests against measurement (in arXiv:1505.05245 and arXiv:2007.11150), r²SCAN put the d states of Zn and Cd 1.6 to 3.2 eV too high.", "Energies are from the Fermi level, and states are counted down to −12 eV, or −17 for La 5d, Zn 3d, Sn 5s and Sn 5p. A shell may have gaps between its marks, so its centre is a mean and needn't be a level. Weight in a distant band can pull a mark far out, and the centre too.", "Densities of states are of both spins, and are converged to about 5%, except beside narrow peaks and in dips. Those at the Fermi level are averaged over about 0.1 eV, so beside a steep edge they take in its tail.", "The rest of the states lies in shells that aren't named, such as most elements' outer s, or in no orbital, as between the atoms. Most metals' empty p shells aren't projected on, so their neighbours' counts and shares take in part of that weight.", "The d shell of La is wide enough to take in part of the neighbours' states, so its weight in the filled states and at the Fermi level can be too high.", "The f shell of La is empty in the free atom, so its count is mixed in from other states, and its weight in the filled states and at the Fermi level depends much on the projection.", "These states are calculated without spin–orbit coupling, which would split Pt 5d and Sn 5p."], "structure": {"cell": {"a": 4.123, "b": 13.106, "c": 7.544}, "sites": [["La", "2a", 0, 0, 0], ["La", "4d", 0, 0.2038, 0.3659], ["Ni", "2a", 0, 0, 0.5767], ["Pt", "4e", 0.5, 0.1646, 0.076], ["Zn", "2b", 0.5, 0, 0.3433], ["Sn", "4e", 0.5, 0.1157, 0.6878]], "relaxed_in": "r²SCAN", "starting_structure": "a calculated one from the Open Quantum Materials Database"}, "values": {"filled_shells": {"La 5d": {"electrons_per_atom": 2.3, "centre_eV": -2.55, "lower_mark_eV": -5.7, "upper_mark_eV": -0.3}, "La 4f": {"electrons_per_atom": 0.2, "centre_eV": -1.92, "lower_mark_eV": -4.0, "upper_mark_eV": -0.2}, "Ni 3d": {"electrons_per_atom": 8.9, "centre_eV": -1.64, "lower_mark_eV": -2.5, "upper_mark_eV": -0.8}, "Pt 5d": {"electrons_per_atom": 8.9, "centre_eV": -3.36, "lower_mark_eV": -4.1, "upper_mark_eV": -2.3}, "Zn 3d": {"electrons_per_atom": 10.0, "centre_eV": -6.97, "lower_mark_eV": -7.1, "upper_mark_eV": -6.9}, "Sn 5s": {"electrons_per_atom": 1.4, "centre_eV": -7.45, "lower_mark_eV": -9.2, "upper_mark_eV": -2.8}, "Sn 5p": {"electrons_per_atom": 2.9, "centre_eV": -2.67, "lower_mark_eV": -5.7, "upper_mark_eV": -0.4}}, "states_at_the_fermi_level_per_eV_per_atom": 0.64, "mean_states_per_eV_per_atom_in_ranges_from_the_fermi_level": {"−1.5 to 0 eV": 0.73, "−0.3 to 0 eV": 0.71, "0 to 0.3 eV": 0.41, "0 to 1.5 eV": 0.53}, "shares_at_the_fermi_level_percent": {"La 5d": 40, "Sn 5p": 20, "Ni 3d": 11, "Pt 5d": 6, "La 4f": 5, "Sn 5s": 1, "the rest": 16}, "states_at_the_fermi_level_per_eV_per_atom_of_its_element": {"La 5d": 0.76, "La 4f": 0.1, "Ni 3d": 0.65, "Pt 5d": 0.16, "Zn 3d": 0.012, "Sn 5s": 0.039, "Sn 5p": 0.59}}, "ground_state": {"method": "r²SCAN", "program": "our DFT code", "energy_above_hull_meV_per_atom": 21, "magnetic_order": "none"}, "notes_on_the_results": {"notes": ["Within 1.5 eV of the Fermi level the density of states, per eV and atom and averaged over about 0.1 eV, is highest (1.44) at the lower end of that range. Within 1.5 eV of the Fermi level it is lowest (0.32) at +0.30 eV."]}, "run_times": {"this_property": ["Our DFT code, r²SCAN single point with density of states (9 atoms, 324 k-points, 1,600-point k-mesh for the density of states): 53 s on 16 vCPUs (AMD EPYC)."]}}